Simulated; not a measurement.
{"formula": "BaAg2Ge2", "space_group": "I4/mmm", "property": "Bader charges", "method": {"name": "r²SCAN, with Bader's analysis of the density", "program": "our DFT code", "known_error": "In our tests on over 100 crystals, our DFT code's and VASP's mean charges of an element differed by 0.01 e in the median, and by about 0.3 e at most, in perchlorates, where our DFT code's match a calculation with all the electrons."}, "notes": ["A Bader charge is not an oxidation state: in a salt it's usually smaller, and in an alloy it also counts how the atoms share the space.", "Our own script averages the atoms' charges, and gives any maximum of the density on a bond between two like atoms of a non-metal or metalloid to those atoms.", "Electrons between the atoms, as in an electride, count as an atom's unless the density has a maximum there."], "values": {"mean_charges_e": {"Ba": 1.28, "Ag": -0.23, "Ge": -0.41}, "mean_basin_volumes_Å3": {"Ba": 25.8, "Ag": 21.7, "Ge": 22.9}}, "structure": {"cell": {"a": 4.63, "c": 10.727}, "sites": [["Ba", "2a", 0, 0, 0], ["Ag", "4d", 0, 0.5, 0.25], ["Ge", "4e", 0, 0, 0.3831]], "relaxed_in": "r²SCAN", "starting_structure": "a measured one from the Crystallography Open Database"}, "ground_state": {"method": "r²SCAN", "program": "our DFT code", "energy_above_hull_meV_per_atom": 17, "magnetic_order": "none"}, "run_times": {"this_property": ["Our DFT code, r²SCAN single point with Bader charges (5 atoms, 864 k-points): 18 s on 4 vCPUs (AMD EPYC)."]}}